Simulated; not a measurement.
{"step": "CH3CH2CH3* → CH3CH2CH2* + H*", "face": "IrSi(011)", "about": "Part of a network of reactions for the thermal atomic layer deposition of IrSi on itself. The slab was cut from the crystal at rev-vdW-DF2's lattice (a = 5.556, b = 3.295, c = 6.265 Å), and is 7.4 Å thick, with its lowest 50% of atoms held and Si outermost. In rev-vdW-DF2 it had the lowest surface energy, by only 1 to 3%, of 38 endings of 9 low-index faces that aren't polar, each in its smallest cell, at chemical potentials midway between those of the film's equilibria with its two neighbouring solids. In rev-vdW-DF2's tests of this slab with Cl, CO and an adatom, a finer k-mesh than the energies' moved an energy of adsorption by up to 0.03 eV (1.6%), and more held layers by 0.07 eV (4.1%), where the percentages are of those energies' mean size.", "method": "Plane-wave PAW DFT in our DFT code. rev-vdW-DF2 made the structures and vibrations, from starts that learned potentials proposed, and r²SCAN+rVV10, optB88-vdW and RPBE are single points on those structures. optB88-vdW is close kin to rev-vdW-DF2, so their agreement shows little, and RPBE has no dispersion, so it binds large fragments too weakly. A star marks what is adsorbed. Each fragment is alone in its cell on a clean face, where a film that grows is crowded and rough. Energies are electronic, with no zero-point energy unless they say so. The slab is Ir48Si48, with its lowest 48 atoms held, in a cell of 1.57 nm² by 25 Å, with a dipole correction. Its k-mesh is 2×2 shifted for structures and 2×2 shifted for energies, which are extrapolated from a Gaussian smearing of 0.2 eV. Each energy had a search for lower electronic states. rev-vdW-DF2's also tested for a magnet, and the other methods have spin only where it found one. Wavenumbers are with the slab held still, so by the reduced mass the stretch of a bond to one of its atoms is too low, by up to about half where that atom is much the lighter. Reactants and products are each at their lowest found, and apart, from runs that aren't among those timed here. Free molecules and solids were relaxed in rev-vdW-DF2 too, in cells and meshes of their own, and each method has one cutoff for them and the slab. Atoms count as bonded within 1.22 times the sum of their covalent radii plus 0.1 Å, and hollows of different stacking aren't told apart.", "search": "The learned potential PET-MAD began 18 scans and 40 guesses with the bonds half made, and refined the lowest, which it also tried at 24 other places. Another learned potential climbed from 32 copies of the lowest tops. DFT tried 4 of the lowest paths, and a lower one may exist. Moves between sites and conformers are taken to be faster than the step. One calculator jumped between all these structures, which is the likely cause of any warning on its trajectory's energy.", "known_errors": ["Against 15 barriers of small molecules on Ru, Rh, Ir and NiAl, derived from measurements (three are those of functionals that match molecular beams, one of them RPBE), the mean absolute error was 0.41 eV (46% of the mean size) in rev-vdW-DF2, 0.50 (55%) in r²SCAN+rVV10, 0.35 (39%) in optB88-vdW and 0.16 (18%) in RPBE. On average rev-vdW-DF2 put the 7 from the gas 0.56 eV (77%) too low, the 5 splittings on the surface 0.29 eV (31%) too low and the 3 recombinations 0.28 eV (22%) too high. In rev-vdW-DF2, 29 differences between them of over 0.2 eV (0.87 on average) were 58% off, and 86% had the right sign. So rev-vdW-DF2 missed our pass mark (0.2 eV and 25%, with differences under 50% off and 85% right in sign). RPBE met it. Trends between faces are barely tested. No measured case had a halogen, a precursor or a large ligand, or was on Mo or a silicide.", "A random 162 steps were searched again on PET-MAD alone, about three times as hard and from another seed. In rev-vdW-DF2 its top was over 0.1 eV lower (about 14% of a typical barrier) in 24, and that much higher in 11. Only 10 of the lower ones were converged saddles that lead to the products, and those were at most 0.5 eV lower.", "As a test of the program alone, VASP made r²SCAN+rVV10 single points on the same structures for 1099 steps of smaller fragments without spin. Its barriers differed from our DFT code's by a mean 0.004 eV (0.6% of their mean size), and by at most 0.03."], "outcome": "The top is a saddle that was converged on DFT's forces, with a negative curvature along its mode. DFT relaxations from its two sides gave the structures before and after it. Those could stop at 0.05 eV/Å, so either may be a shelf and no true minimum.", "top_above_the_reactants_eV": {"rev-vdW-DF2": 1.05, "r²SCAN+rVV10": 0.92, "optB88-vdW": 1.21, "RPBE": 1.28, "range": "0.36 eV, 32% of their mean size (0.29 eV without RPBE)"}, "top_above_the_free_molecule_eV": {"rev-vdW-DF2": 0.7, "r²SCAN+rVV10": 0.52, "optB88-vdW": 0.79, "RPBE": 1.48, "range": "0.96 eV, 110% of their mean size (0.27 eV without RPBE)", "signs": "agree"}, "reaction_energy_eV": {"rev-vdW-DF2": -0.43, "r²SCAN+rVV10": -0.68, "optB88-vdW": -0.32, "RPBE": -0.2, "range": "0.48 eV, 118% of their mean size (0.36 eV without RPBE)", "signs": "agree"}, "rates": {"about": "By transition-state theory, at kT/h over the highest in free energy of the top and the two sides, with no tunnelling, diffusion or count of equivalent paths. Where two fragments meet, a constant is per site, and is to be multiplied by both coverages. The adsorbate's atoms vibrate harmonically on a rigid slab, with imaginary modes and those under 50 cm⁻¹ raised to that, which understates the entropy of what is loosely bound.", "°C": [200, 300, 400], "forward": {"rev-vdW-DF2_zero_point_change_to_the_top_eV": -0.13, "rev-vdW-DF2_prefactor_over_the_top_at_300_°C_per_s": "3.2e+11", "log10_rate_constant_per_s": {"rev-vdW-DF2": [1.7, 3.4, 4.6], "r²SCAN+rVV10": [3.1, 4.6, 5.6], "optB88-vdW": [0.0, 2.0, 3.4], "RPBE": [-0.8, 1.4, 2.9], "range": [3.9, 3.2, 2.7], "range_without_RPBE": [3.1, 2.6, 2.2]}}, "backward": {"rev-vdW-DF2_zero_point_change_to_the_top_eV": -0.04, "rev-vdW-DF2_prefactor_over_the_top_at_300_°C_per_s": "1.1e+13", "log10_rate_constant_per_s": {"rev-vdW-DF2": [-2.3, 0.4, 2.3], "r²SCAN+rVV10": [-3.5, -0.6, 1.5], "optB88-vdW": [-2.8, 0.0, 2.0], "RPBE": [-2.3, 0.4, 2.3], "range": [1.2, 1.0, 0.8], "range_without_RPBE": [1.2, 1.0, 0.8]}}, "from_the_gas": {"about": "Of an ideal gas that is trapped at every collision, and then either leaves or takes this step, on 15 sites a nm².", "collisions_per_site_and_s_at_10_Pa": [12000.0, 11000.0, 10000.0], "log10_chance_per_collision": {"rev-vdW-DF2": [-10.0, -8.8, -7.9], "r²SCAN+rVV10": [-8.1, -7.2, -6.5], "optB88-vdW": [-11.0, -9.6, -8.6], "RPBE": [-18.3, -15.7, -13.7], "range": [10.2, 8.5, 7.2], "range_without_RPBE": [2.9, 2.4, 2.1]}}}, "in_rev-vdW-DF2": {"apart": {"CH3CH2CH3*": "no bond to the slab", "CH3CH2CH2*": "C to 1 Si", "H*": "H to 1 Ir"}, "along_the_path": {"before": {"eV_against_the_top_on_the_structures_mesh": -1.02, "parting_C1–H3_Å": 1.11, "bonded": "no bond to the slab"}, "top": {"eV_against_the_top_on_the_structures_mesh": 0.0, "parting_C1–H3_Å": 1.45, "bonded": "C to 1 Si; H to 1 Si"}, "after": {"eV_against_the_top_on_the_structures_mesh": -1.24, "parting_C1–H3_Å": 2.77, "bonded": "C to 1 Si; H to 1 Ir"}}, "at_the_top": {"bonds_to_the_slab_Å": {"C1–Si(s)": [2.17], "H3–Si(s)": [1.71]}, "own_bonds_Å": {"C1–C5": 1.53, "C5–C8": 1.53}, "bader_charge_e": -0.27, "bader_charges_e": {"C1": -0.41, "C5": 0.06, "C8": 0.02}, "work_function_eV": {"clean": 4.95, "with_it": 4.57}, "largest_move_of_a_slab_atom_Å": 0.11, "wavenumbers_cm-1": "1203i 49 63 100 143 173 247 362 377 707 728 806 876 969 1027 1074 1132 1161 1252 1317 1357 1367 1426 1444 1444 1550 2895 2908 2926 2941 2960 2988 3005", "structure_Å": "C1 0.00 0.00 2.15; H2 -0.18 -0.97 2.64; H3 -0.78 -0.48 1.03; H4 1.08 0.19 2.28; C5 -0.86 1.14 2.69; H6 -0.38 1.53 3.61; H7 -0.86 1.98 1.97; C8 -2.29 0.70 3.00; H9 -2.31 -0.09 3.76; H10 -2.89 1.55 3.37; H11 -2.78 0.32 2.09; Si(s) 0.56 -0.06 0.05"}}, "notes": ["In RPBE the reactant lies above the free molecule at this structure, so that method's rates here mean little.", "No barrier was sought between the gas and its adsorbed state."], "run_times": ["a search for a fragment's poses with the learned potential PET-MAD (107 atoms): 441 s on 16 vCPUs (Intel Xeon).", "a search for a step's saddles with the learned potential PET-MAD (107 atoms): 1,761 s on 16 vCPUs (Intel Xeon).", "rev-vdW-DF2 search for a saddle and its ends in our DFT code, with the learned potential PET-MAD choosing the steps, 2 runs (107 atoms): 2,328 to 2,695 s each on 16 vCPUs (Intel Xeon).", "rev-vdW-DF2 relaxation of a slab in our DFT code (96 atoms): 55 s on 16 vCPUs (AMD EPYC).", "rev-vdW-DF2 single point on a slab in our DFT code, with a search for lower electronic states, 3 runs (96 to 107 atoms): 29 to 1,460 s each on 16 vCPUs (AMD EPYC, Intel Xeon).", "r²SCAN+rVV10 single point on a slab in our DFT code, with a search for lower electronic states, 2 runs (96 to 107 atoms): 116 to 221 s each on 16 vCPUs (AMD EPYC, Intel Xeon).", "optB88-vdW single point on a slab in our DFT code, with a search for lower electronic states, 2 runs (96 to 107 atoms): 31 to 66 s each on 16 vCPUs (AMD EPYC, Intel Xeon).", "RPBE single point on a slab in our DFT code, with a search for lower electronic states, 2 runs (96 to 107 atoms): 21 to 36 s each on 16 vCPUs (AMD EPYC).", "searches for saddles and their ends with a learned potential, and not DFT (107 atoms): 23 s on one shared H100.", "rev-vdW-DF2 force constants of an adsorbate by finite differences in our DFT code, 2 runs (107 atoms): 890 to 1,360 s each on 16 vCPUs (AMD EPYC, Intel Xeon)."]}